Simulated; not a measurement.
{"formula": "Ca5AgAl2", "space_group": "I4/mcm", "property": "electric field gradients and quadrupole couplings", "method": {"name": "r²SCAN", "program": "dft", "known_error": "In our tests on 74 crystals, 83 quadrupole couplings of various elements lay typically 10% from the measured ones, and within 25% four times in five, though small ones can be far off."}, "notes": ["The gradients are for atoms at rest. Vzz is the tensor's principal value of largest size. A coupling is the size of eQVzz/h, for the isotope's tabulated quadrupole moment Q (Stone, IAEA, INDC(NDS)-0833, 2021). A site's number counts its element's sites in the structure's order."], "caution": "Some of these results are doubtful; see the notes after them.", "values": {"sites": {"Ca1": {"Vzz_1e21_V_per_m2": 3.13, "asymmetry": 0.0, "isotope": "43Ca", "quadrupole_coupling_size_MHz": 3.09, "highest_NQR_line_MHz": 0.661}, "Ca2": {"Vzz_1e21_V_per_m2": -0.85, "asymmetry": 0.16, "isotope": "43Ca", "quadrupole_coupling_size_MHz": 0.837, "highest_NQR_line_MHz": 0.179}, "Ag": {"Vzz_1e21_V_per_m2": -1.1, "asymmetry": 0.0}, "Al": {"Vzz_1e21_V_per_m2": -1.66, "asymmetry": 0.53, "Vzz_axis": "at right angles to c (towards a neighbouring Al)", "isotope": "27Al", "quadrupole_coupling_size_MHz": 5.89, "highest_NQR_line_MHz": 1.68}}}, "structure": {"cell": {"a": 8.156, "c": 14.794}, "sites": [["Ca", "4c", 0, 0, 0], ["Ca", "16l", 0.1712, 0.6712, 0.1438], ["Ag", "4a", 0, 0, 0.25], ["Al", "8h", 0.3846, 0.8846, 0]], "relaxed_in": "r²SCAN", "starting_structure": "a calculated one from the Alexandria database"}, "ground_state": {"method": "r²SCAN", "program": "dft", "energy_above_hull_meV_per_atom": 44, "magnetic_order": "none"}, "notes_on_the_results": {"notes": ["By Löwdin's projections, Al's p orbital along the axis of Vzz holds 0.91 electrons, and the two across it 0.96 each on average. These counts move charge from anions to cations, so they compare only between sites with like neighbours, and to about 0.03 electron. In our tests an imbalance of under 0.2 electron followed the gradient poorly.", "At Ca1, Ca2 and Ag, a coarser mesh of k-points may change the gradient by up to a quarter, or by 0.04 × 10²¹ V/m² where it is small."]}, "run_times": {"this_property": ["r²SCAN single point with electric field gradients, 2 runs (16 atoms): 10 s (200 k-points) and 15 s (432 k-points) on 16 vCPUs (AMD EPYC).", "r²SCAN single point (16 atoms, 200 k-points): 14 s on 16 vCPUs (AMD EPYC).", "Together these used 10 vCPU-minutes."]}}